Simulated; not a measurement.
{"title": "PH₂C(CH₃)₃(g) → PHC(CH₃)₃* + H*, at the two atoms of one dimer (bare As and bare As) on InAs(001)-β2(2×4)", "sort": "dissociative adsorption", "process": "epitaxy on InAs from the vapour, or its doping, pretreatment or contamination", "equation": "PH₂C(CH₃)₃(g) → PHC(CH₃)₃* + H*", "surface": "InAs(001)-β2(2×4): two As dimers on top and one in a trench. It is clean. The site is the two atoms of one dimer (As and As), which are bare. That dimer is a top one. In the equation, * marks a group on the surface.", "molecules": ["tert-butylphosphine"], "series": [{"series": "dissociative adsorption, as the crystal changes (reaction: PH₂C(CH₃)₃(g) → PHC(CH₃)₃* + H*; face: (001)-β2(2×4); cover of the other sites: none; at the two atoms of one dimer (bare As and bare As))", "what_changes": "the crystal", "here": "InAs"}, {"series": "dissociative adsorption, as the reaction changes (crystal: InAs; face: (001)-β2(2×4); cover of the other sites: none; at the two atoms of one dimer (bare As and bare As))", "what_changes": "the reaction", "here": "PH₂C(CH₃)₃(g) → PHC(CH₃)₃* + H*"}, {"series": "dissociative adsorption, as the face changes (reaction: PH₂C(CH₃)₃(g) → PHC(CH₃)₃* + H*; crystal: InAs; cover of the other sites: none)", "what_changes": "the face", "here": "(001)-β2(2×4), at the two atoms of one dimer (bare As and bare As)"}, {"series": "dissociative adsorption, as the site changes (reaction: PH₂C(CH₃)₃(g) → PHC(CH₃)₃* + H*; crystal: InAs; face: (001)-β2(2×4); cover of the other sites: none)", "what_changes": "the site", "here": "at the two atoms of one dimer (bare As and bare As)"}], "method": {"slab": "The slab has 7 atomic layers, and was built at the bulk's r²SCAN+rVV10 lattice constants. Its lowest two layers are held, as is the underside's ending of H on three dangling bonds in four. The top's reconstruction and cover were chosen, and weren't tested against others. For this record DFT relaxed all but the 56 held atoms of the slab's 124 (In₄₄As₅₆H₂₄), in a periodic cell of 17.20 by 17.20 Å at 90° (2.96 nm²) that is 27.5 Å high.", "dft": "Plane-wave PAW DFT in our DFT code, with a cutoff of 510 eV (around which the plane waves fade out), the single k-point (0.25, 0.25), Gaussian smearing of 0.02 eV and a dipole correction. Each gas is one molecule in a box, at the same cutoff. Structures were converged on r²SCAN+rVV10's own forces, to 0.03 eV/Å unless a doubt says otherwise, by our optimiser, in which a learned potential only chooses the next point. Each energy is then a single point with a search for lower electronic states, magnetic ones included. The values in HSE06-D3(BJ), rev-vdW-DF2 and RPBE are such single points on r²SCAN+rVV10's structures, and not those methods' own minima or saddles. RPBE has no dispersion term, so can put a state that dispersion binds, as it does a large adsorbed molecule, far too high.", "search": "Paths were searched with the potential PET-MAD (PET-MAD-S 1.6, learned from r²SCAN without spin), with D3(BJ) added. From 2 choices of reacting atoms it relaxed 112 poses with the bonds half made, tried to climb from 17 of them to saddles, and drove the bonds from 10 other starts, and found 16 paths, repeats included. 3 of the lowest paths were then tried in DFT. The record gives one that runs downhill from the gas if there is one, and otherwise the lowest, preferring those without side reactions. Each saddle has a negative curvature in DFT, and was followed down on both sides. A lower path, or another reaction altogether, may exist. Any barrier between the gas and the path's start wasn't searched for in DFT.", "zero_point_terms": "They are harmonic, from the vibrations of 10 atoms at and around the reacting bonds, with all the others held. Each is for r²SCAN+rVV10's own states, and needn't suit a method whose value is between others. None is given for a value whose free molecule isn't wholly among those atoms.", "warnings": "The optimiser's points go through the program's interface for dynamics, which can warn of a trajectory's energy whenever the search jumps to an unrelated structure. A real change of electronic state at a given structure shows against its single point, and is then listed as a doubt."}, "known_errors": ["This sort of step missed our check against measurements. Against 3 measured activation energies of hydrides' and HCl's sticking on Si(001) and Ge(001), with zero-point terms added and the lowest of our mechanisms for each, r²SCAN+rVV10 was off by 0.33 eV on average (98% of their mean size), and too low in each. On the same structures the error was 0.26 eV (77%) in HSE06-D3(BJ), 0.21 eV (62%) in rev-vdW-DF2, 0.19 eV (57%) in RPBE. An apparent activation energy of sticking is only a rough measure of the saddle's energy from the gas.", "In 94 random steps of this kind, a second search with two to four times the tries found a path more than 0.1 eV lower, or one with no barrier, in 6, where barriers averaged 1.0 eV. Six slower ones hadn't ended, and neither search can find a mechanism that wasn't among its routes.", "On our structures, mostly of non-metals, VASP's single points repeated 133 of r²SCAN+rVV10's barriers to 0.008 eV on average (1% of their mean size), and 159 reaction energies to 0.012 eV (1%). A finer k-mesh moved such values by under 0.01 eV on average (under 1%), and by 0.17 eV at most.", "Energies are electronic ones, extrapolated to no smearing, with no zero-point, thermal or entropy terms and no spin–orbit coupling. They hold for this slab and coverage, and the slab's size wasn't varied for this case."], "doubts": ["Some of these results are doubtful; see the notes after them."], "reacting_bonds": {"site_and_mechanism": "PHC(CH₃)₃ goes to a surface As atom and H to the other", "bonds_to_form": ["P125–As6", "H139–As4"], "bonds_to_break": ["P125–H139"], "bonds_free_to_break_or_stay": ["As4–As6"]}, "outcome": "Two saddles were found on the path.", "values": [{"quantity": "barrier"}, {"quantity": "saddle's energy from the gas"}, {"quantity": "reverse barrier"}, {"quantity": "adsorption energy", "definition": "The energy of the adsorbed complex less that of the reactants apart. It's negative where the gas binds, before it reacts. Only places near the reacting sites were searched.", "eV": {"r²SCAN+rVV10": -1.16, "HSE06-D3(BJ)": -1.37, "rev-vdW-DF2": -0.96, "RPBE": -0.2}, "agreement": "The slab's 3 methods with dispersion agree on the sign, and span 0.41 eV, or 35% of r²SCAN+rVV10's value. RPBE, without dispersion, has the same sign as r²SCAN+rVV10."}, {"quantity": "reaction energy", "definition": "The energy of the path's end less that of the reactants apart. It's negative where the step releases energy. The product is the minimum in which this path ends, and may not be the lowest.", "eV": {"r²SCAN+rVV10": -0.36, "HSE06-D3(BJ)": -0.54, "rev-vdW-DF2": -0.2, "RPBE": 0.61}, "agreement": "The slab's 3 methods with dispersion agree on the sign, and span 0.34 eV, or 94% of r²SCAN+rVV10's value. RPBE, without dispersion, has the opposite sign to r²SCAN+rVV10."}, {"quantity": "reaction energy to the lowest product found", "definition": "The same equation's energy, to the lowest product of a separate search over sites and conformers, which a learned potential proposed and DFT relaxed. No path to that product was calculated. This case's series take this value. Its route or site, before it relaxed: PHC(CH₃)₃ goes to a surface As atom and H to the other. In it As4 is bonded to P125, In14 and In13; As6 is bonded to H139, In17 and In16; P125 is bonded to H140, C126 and As4; H139 is bonded to As6.", "eV": {"r²SCAN+rVV10": -0.78, "HSE06-D3(BJ)": -1.01, "rev-vdW-DF2": -0.59, "RPBE": 0.25}, "agreement": "The slab's 3 methods with dispersion agree on the sign, and span 0.42 eV, or 54% of r²SCAN+rVV10's value. RPBE, without dispersion, has the opposite sign to r²SCAN+rVV10."}], "notes": ["Where two minima follow each other on the path, the saddle between them wasn't located. They can differ in conformation or in bonding."], "states": {"about": "All of these are r²SCAN+rVV10's, unless a key names another method. An atom's number is its place in the cell, and a bonded neighbour is any atom within about 1.3 times the sum of the covalent radii, which at a saddle can be a mere contact. Energies count from the surface before the step, with any arriving gas far away. An imaginary wavenumber is from DFT's curvature along a direction that the optimiser's model gave, so its size is a lower limit. Stiff vibrations are the harmonic ones above 1300 cm⁻¹, of the atoms around the reacting bonds alone. Bader's charges are left out where their basins were doubtful, and on a slab with covalent bonds between like atoms, where their signs can mislead. Löwdin's are on another scale, and are too positive by the electrons that their orbitals miss, as their mean shows. A slab's gap and edges are those of the whole thin slab at its k-points, surface states and underside included, so they aren't the material's own. Those points omit Γ, so they can overstate even the slab's gap, and serve only to compare states. Where a molecule has no bound empty level, its LUMO is a state of its box. The dipole is the whole cell's, and is positive where its positive end is on top.", "in_order": [{"state": "the surface before the step", "is": "a minimum", "lengths_Å": {"As4–As6": 2.48}, "bonded_neighbours_Å": {"As4": "As6 2.48, In14 2.59, In13 2.71", "As6": "As4 2.48, In17 2.59, In16 2.72"}, "loewdin_charges_e": {"As4": -0.12, "As6": -0.12, "mean of all atoms": 0.03}, "gap_eV": {"r²SCAN+rVV10": 1.1, "HSE06-D3(BJ)": 1.47}, "band_edges_from_the_vacuum_eV": {"r²SCAN+rVV10": {"highest_filled": -5.26, "lowest_empty": -4.15}, "HSE06-D3(BJ)": {"highest_filled": -5.45, "lowest_empty": -3.98}}, "dipole_e_Å": -0.65}, {"state": "the arriving gas", "is": "a molecule of PC₄H₁₁", "lengths_Å": {"P125–H139": 1.42}, "stiff_vibrations_per_cm": [2367, 2375], "bonded_neighbours_Å": {"P125": "H140 1.42, H139 1.42, C126 1.88", "H139": "P125 1.42"}, "loewdin_charges_e": {"P125": 0.2, "H139": 0.01, "mean of all atoms": 0.03}, "homo_lumo_gap_eV": {"r²SCAN+rVV10": 5.8, "HSE06-D3(BJ)": 6.06}}, {"state": "the adsorbed complex", "is": "a minimum off the path, the lowest that was found with the gas whole, which may lie at another site", "energy_eV": -1.16, "lengths_Å": {"P125–H139": 1.41, "P125–In14": 2.71, "P125–As27": 3.88}, "stiff_vibrations_per_cm": [2398, 2424], "bonded_neighbours_Å": {"In14": "As4 2.62, As31 2.62, As27 2.69, P125 2.71", "As27": "In11 2.64, In43 2.65, In14 2.69, In44 2.77", "P125": "H139 1.41, H140 1.41, C126 1.86, In14 2.71", "H139": "P125 1.41"}, "loewdin_charges_e": {"In14": 0.23, "As27": -0.25, "P125": 0.45, "H139": 0.05, "mean of all atoms": 0.03}, "gap_eV": {"r²SCAN+rVV10": 1.13, "HSE06-D3(BJ)": 1.49}, "dipole_e_Å": -0.18, "other_bonds_since_the_reactants": "In14–P125 formed"}, {"state": "the path's start", "is": "a minimum", "energy_eV": -0.87, "lengths_Å": {"P125–As6": 3.55, "H139–As4": 3.35, "P125–H139": 1.41, "As4–As6": 2.49}, "other_bonds_since_the_reactants": "In17–P125 formed"}, {"state": "saddle 1", "is": "a saddle", "energy_eV": 0.62, "lengths_Å": {"P125–As6": 3.31, "H139–As4": 1.63, "P125–H139": 2.2, "As4–As6": 2.45}, "angles_deg": {"H139–P125–As6": 57, "As4–As6–P125": 73, "P125–H139–As4": 133, "As6–As4–H139": 85}, "imaginary_wavenumber_per_cm": 553, "stiff_vibrations_per_cm": [1390, 2391], "bonded_neighbours_Å": {"As4": "H139 1.63, As6 2.45, In14 2.66, In13 2.84", "As6": "As4 2.45, In16 2.62, In17 2.65", "P125": "H140 1.42, C126 1.87, In17 2.61", "H139": "As4 1.63"}, "loewdin_charges_e": {"As4": -0.03, "As6": -0.18, "P125": 0.14, "H139": 0.06, "mean of all atoms": 0.03}, "gap_eV": {"r²SCAN+rVV10": 1.1, "HSE06-D3(BJ)": 1.46}, "dipole_e_Å": -0.39, "other_bonds_since_the_reactants": "In17–P125 formed"}, {"state": "intermediate 1", "is": "a minimum", "energy_eV": -0.71, "lengths_Å": {"P125–As6": 4.73, "H139–As4": 1.51, "P125–H139": 4.04, "As4–As6": 2.47}, "stiff_vibrations_per_cm": [2185, 2350], "bonded_neighbours_Å": {"As4": "H139 1.51, As6 2.47, In13 2.70, In14 2.72", "As6": "As4 2.47, In17 2.60, In16 2.71", "P125": "H140 1.42, C126 1.89, In14 2.53", "H139": "As4 1.51"}, "loewdin_charges_e": {"As4": 0.05, "As6": -0.13, "P125": 0.07, "H139": 0.04, "mean of all atoms": 0.03}, "gap_eV": {"r²SCAN+rVV10": 1.12, "HSE06-D3(BJ)": 1.49}, "dipole_e_Å": -0.4, "other_bonds_since_the_reactants": "In14–P125 formed"}, {"state": "intermediate 2", "is": "a minimum", "energy_eV": -0.66, "lengths_Å": {"P125–As6": 5.44, "H139–As4": 1.51, "P125–H139": 3.98, "As4–As6": 2.47}, "other_bonds_since_the_reactants": "In14–P125 formed"}, {"state": "saddle 2", "is": "a saddle", "energy_eV": 0.4, "lengths_Å": {"P125–As6": 2.78, "H139–As4": 1.51, "P125–H139": 3.16, "As4–As6": 2.46}, "angles_deg": {"H139–P125–As6": 60, "As4–As6–P125": 75, "P125–H139–As4": 78, "As6–As4–H139": 94}, "imaginary_wavenumber_per_cm": 121, "stiff_vibrations_per_cm": [2173, 2362], "bonded_neighbours_Å": {"As4": "H139 1.51, As6 2.46, In14 2.67, In13 2.68", "As6": "As4 2.46, In17 2.61, In16 3.17, P125 2.78", "P125": "H140 1.42, C126 1.87, In14 2.61, As6 2.78", "H139": "As4 1.51"}, "loewdin_charges_e": {"As4": 0.04, "As6": 0.0, "P125": 0.21, "H139": 0.04, "mean of all atoms": 0.03}, "gap_eV": {"r²SCAN+rVV10": 0.96, "HSE06-D3(BJ)": 1.26}, "dipole_e_Å": -0.11, "other_bonds_since_the_reactants": "In14–P125 formed"}, {"state": "the path's end", "is": "a minimum", "energy_eV": -0.36, "lengths_Å": {"P125–As6": 2.32, "H139–As4": 1.51, "P125–H139": 3.39, "As4–As6": 2.46}, "stiff_vibrations_per_cm": [2168, 2377], "bonded_neighbours_Å": {"As4": "H139 1.51, As6 2.46, In14 2.66, In13 2.73", "As6": "P125 2.32, As4 2.46, In17 2.83", "P125": "H140 1.42, C126 1.87, As6 2.32, In14 2.68", "H139": "As4 1.51"}, "loewdin_charges_e": {"As4": 0.02, "As6": -0.07, "P125": 0.4, "H139": 0.04, "mean of all atoms": 0.03}, "gap_eV": {"r²SCAN+rVV10": 1.08, "HSE06-D3(BJ)": 1.41}, "dipole_e_Å": 0.03, "other_bonds_since_the_reactants": "In14–P125 and In16–In17 formed, and As6–In16 parted"}]}, "structures": {"about": "Positions in Å of the reacting groups and the atoms that hold them, with the vacuum along +z. The slab is periodic in its plane, so two bonded atoms may be printed a cell apart. The minima and saddles are r²SCAN+rVV10's.", "the path's start": "As4 8.62 7.39 16.26; As6 8.54 9.87 16.23; In13 6.54 6.70 14.66; In14 10.17 6.61 14.33; In16 6.50 10.51 14.62; In17 10.42 10.55 14.52; P125 12.04 10.13 16.75; C126 13.71 9.59 17.38; C127 14.76 10.63 16.99; H128 15.74 10.30 17.33; H129 14.81 10.77 15.91; H130 14.55 11.60 17.45; C131 13.65 9.44 18.90; H132 14.62 9.09 19.26; H133 13.43 10.39 19.39; H134 12.90 8.71 19.20; C135 14.01 8.24 16.72; H136 14.98 7.87 17.06; H137 13.26 7.49 17.00; H138 14.05 8.31 15.63; H139 11.22 9.18 17.39; H140 11.74 11.22 17.60", "saddle 1": "As4 8.59 7.57 16.08; As6 8.45 10.02 16.19; In13 6.33 6.62 14.65; In14 10.23 6.70 14.17; In16 6.44 10.53 14.59; In17 10.63 10.50 14.75; P125 11.60 9.22 16.82; C126 13.38 8.67 17.07; C127 14.35 9.83 16.90; H128 15.38 9.48 17.03; H129 14.27 10.28 15.91; H130 14.16 10.61 17.64; C131 13.48 8.10 18.49; H132 14.50 7.73 18.66; H133 13.28 8.87 19.24; H134 12.79 7.28 18.65; C135 13.65 7.56 16.06; H136 14.67 7.20 16.16; H137 12.98 6.71 16.22; H138 13.52 7.92 15.03; H139 9.96 7.76 16.93; H140 11.49 10.20 17.83", "saddle 2": "As4 8.53 7.18 15.71; As6 9.27 9.37 16.54; In13 6.22 6.66 14.43; In14 10.83 6.58 14.51; In16 6.85 10.54 14.86; In17 10.07 10.49 14.31; P125 11.50 7.72 16.76; C126 13.18 8.46 17.11; C127 13.33 8.64 18.62; H128 14.29 9.13 18.84; H129 12.53 9.26 19.03; H130 13.32 7.68 19.14; C131 14.28 7.54 16.57; H132 15.26 7.97 16.78; H133 14.23 6.55 17.04; H134 14.19 7.41 15.49; C135 13.23 9.82 16.41; H136 14.22 10.27 16.54; H137 13.06 9.73 15.34; H138 12.49 10.51 16.83; H139 8.59 6.52 17.07; H140 11.45 6.66 17.71", "the path's end": "As4 8.67 6.94 15.88; As6 9.82 8.81 16.98; In13 6.32 6.66 14.51; In14 10.75 6.49 14.29; In16 6.75 10.64 14.53; In17 9.63 10.38 14.64; P125 11.71 7.53 16.56; C126 13.28 8.43 17.04; C127 13.34 8.57 18.56; H128 14.25 9.11 18.83; H129 12.49 9.12 18.96; H130 13.38 7.59 19.05; C131 14.45 7.58 16.53; H132 15.39 8.07 16.80; H133 14.44 6.58 16.97; H134 14.43 7.49 15.44; C135 13.26 9.81 16.38; H136 14.22 10.30 16.54; H137 13.10 9.75 15.30; H138 12.48 10.44 16.81; H139 8.77 5.91 16.99; H140 11.64 6.53 17.56"}, "notes_on_the_results": {"doubts": ["In the adsorbed complex the molecule is bonded to In14, outside the named site. So a value that counts from or to that complex isn't this site's own."]}, "run_times": ["relaxations with the learned potential PET-MAD and D3(BJ) (124 atoms): 26 s on 8 vCPUs (AMD EPYC).", "search for the step's paths with the learned potential PET-MAD and D3(BJ) (140 atoms): 4,885 s on 16 vCPUs (AMD EPYC).", "r²SCAN+rVV10 relaxation in our DFT code, with the learned potential PET-MAD choosing the steps, 6 runs (124 to 140 atoms): 107 to 755 s each on 16 vCPUs (AMD EPYC, Intel Xeon).", "r²SCAN+rVV10 single point in our DFT code, with a search for lower electronic states, 11 runs (124 to 140 atoms): 218 to 1,233 s each on 16 vCPUs (AMD EPYC, AMD EPYC 9755, Intel Xeon).", "r²SCAN+rVV10 relaxation of a molecule in our DFT code, with the learned potential PET-MAD choosing the steps (16 atoms): 19 s on 8 vCPUs (AMD EPYC).", "r²SCAN+rVV10 single point of a molecule in our DFT code, with a search for lower electronic states (16 atoms): 26 s on 8 vCPUs (AMD EPYC).", "r²SCAN+rVV10 search for saddles and their ends in our DFT code, with the learned potential PET-MAD choosing the steps (140 atoms): 7,790 s on 16 vCPUs (Intel Xeon).", "a run of our DFT code that needed more memory (140 atoms): 792 s on 16 vCPUs (Intel Xeon Platinum 8375C).", "r²SCAN+rVV10 single point in our DFT code, with a search for lower electronic states (140 atoms): 216 s on 32 vCPUs (Intel Xeon).", "search for the lowest product with the learned potential PET-MAD and D3(BJ) (140 atoms): 393 s on 16 vCPUs (Intel Xeon).", "rev-vdW-DF2 single point in our DFT code, with a search for lower electronic states, 3 runs (124 to 140 atoms): 139 to 380 s each on 16 vCPUs (AMD EPYC, Intel Xeon 6975P-C).", "RPBE single point in our DFT code, with a search for lower electronic states, 3 runs (124 to 140 atoms): 146 to 206 s each on 16 vCPUs (AMD EPYC).", "HSE06-D3(BJ) single point in our DFT code, with a search for lower electronic states, 2 runs (140 atoms): 47 to 50 s each on one H100.", "rev-vdW-DF2 single point of a molecule in our DFT code, with a search for lower electronic states (16 atoms): 16 s on 8 vCPUs (AMD EPYC).", "RPBE single point of a molecule in our DFT code, with a search for lower electronic states (16 atoms): 11 s on 8 vCPUs (AMD EPYC).", "HSE06-D3(BJ) single point of a molecule in our DFT code, with a search for lower electronic states (16 atoms): 23 s on 8 vCPUs (AMD EPYC).", "HSE06-D3(BJ) single point in our DFT code, with a search for lower electronic states (124 atoms): 46 s on one H200.", "rev-vdW-DF2 single points on 4 structures in our DFT code, with a search for lower electronic states (140 atoms): 1,488 s on 16 vCPUs (Intel Xeon).", "RPBE single points on 4 structures in our DFT code, with a search for lower electronic states (140 atoms): 666 s on 16 vCPUs (AMD EPYC).", "HSE06-D3(BJ) single points on 4 structures in our DFT code, with a search for lower electronic states (140 atoms): 187 s on one H100.", "r²SCAN+rVV10 force constants by finite differences in our DFT code, 6 runs (124 to 140 atoms): 924 to 2,380 s each on 16 vCPUs (AMD EPYC).", "r²SCAN+rVV10 force constants by finite differences in our DFT code (16 atoms): 73 s on 8 vCPUs (AMD EPYC)."]}